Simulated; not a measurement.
{"formula": "Sc11Nb3O24", "space_group": "P1", "property": "point defect", "of": {"defect": "F on O's site", "site": ["O", "1a", 0.52, 0.7443, 0.285]}, "method": {"name": "HSE06 supercell at one k-point, with the atoms held where r²SCAN left them after a search in PBEsol, and corrected for its size", "program": "VASP 6.6.1, with our DFT code for the band gap and the permittivities, and pydefect 0.10.1 for the correction"}, "notes": ["Only the nearest neighbours are listed, so longer bonds may be left out.", "In such a compound of Nb, HSE06's gap may be too wide as well as too narrow, and the levels' depths err with it.", "The remaining notes are on the crystal's structure and ground state.", "In a wide-gap oxide of Ti, V, Nb, Ta, Mo or W, the gap in r²SCAN is typically 0 to 15% below the measured edge of absorption, by our tests."], "caution": "Some of these results are doubtful; see the notes after them.", "structure": {"cell": {"a": 7.866, "b": 7.887, "c": 7.921, "alpha": 71.33, "beta": 72.25, "gamma": 72.31}, "sites": [["Sc", "1a", 0, 0, 0], ["Sc", "1a", 0.02, 0.7955, 0.6767], ["Sc", "1a", 0.1776, 0.3567, 0.8835], ["Sc", "1a", 0.2123, 0.1602, 0.5556], ["Sc", "1a", 0.3159, 0.971, 0.2177], ["Sc", "1a", 0.4994, 0.4954, 0.4864], ["Sc", "1a", 0.5347, 0.2833, 0.176], ["Sc", "1a", 0.6789, 0.8613, 0.3817], ["Sc", "1a", 0.7099, 0.6495, 0.0634], ["Sc", "1a", 0.8231, 0.4649, 0.7112], ["Sc", "1a", 0.8914, 0.1789, 0.3511], ["Nb", "1a", 0.0995, 0.5815, 0.2858], ["Nb", "1a", 0.3928, 0.6759, 0.8419], ["Nb", "1a", 0.6062, 0.0791, 0.7762], ["O", "1a", 0.0194, 0.2416, 0.7842], ["O", "1a", 0.0208, 0.3498, 0.4033], ["O", "1a", 0.0982, 0.1642, 0.1095], ["O", "1a", 0.1123, 0.9897, 0.4583], ["O", "1a", 0.1904, 0.8041, 0.1544], ["O", "1a", 0.2032, 0.8935, 0.7818], ["O", "1a", 0.2502, 0.5063, 0.0333], ["O", "1a", 0.2794, 0.5882, 0.6887], ["O", "1a", 0.3298, 0.4332, 0.3643], ["O", "1a", 0.3787, 0.2137, 0.6912], ["O", "1a", 0.4371, 0.0641, 0.3713], ["O", "1a", 0.4749, 0.1511, 0.0073], ["O", "1a", 0.52, 0.7443, 0.285], ["O", "1a", 0.5157, 0.8382, 0.8952], ["O", "1a", 0.588, 0.6626, 0.6169], ["O", "1a", 0.6056, 0.4887, 0.9466], ["O", "1a", 0.6918, 0.3027, 0.6441], ["O", "1a", 0.6911, 0.4024, 0.2686], ["O", "1a", 0.742, 0.9841, 0.5552], ["O", "1a", 0.7774, 0.0793, 0.1919], ["O", "1a", 0.8303, 0.9384, 0.8685], ["O", "1a", 0.8809, 0.7072, 0.1903], ["O", "1a", 0.9333, 0.5636, 0.8676], ["O", "1a", 0.9698, 0.6586, 0.5079]], "relaxed_in": "r²SCAN", "starting_structure": "a calculated one from the Materials Project"}, "values": {"host_band_gap_eV": 4.8, "stable_charges": null, "transition_levels": [{"charges": "+1/0", "above_valence_band_eV": null, "below_conduction_band_eV": null}]}, "ground_state": {"method": "r²SCAN", "program": "our DFT code", "energy_above_hull_meV_per_atom": 8, "magnetic_order": "none"}, "notes_on_the_results": {"notes": ["Charges from +1 to −1 were calculated, in a supercell of 114 atoms whose images lie 9.3 Å apart. There, at one mean-value k-point, away from Γ, VASP relaxed twelve defect structures with PBEsol, and then, with r²SCAN, the best at each charge that the defect held. A relaxation stops, often at its first step in the second functional, once it is predicted to gain under 4 meV more in the first or 8 meV in the second, and that gain is counted. One that runs out of steps may have up to 50 meV left. The size correction (after Kumagai and Oba) uses a static permittivity of 25 to 35 by axis. Of three sites it is on the one that is lowest at a charge of +1, by 0.02 and 0.25 eV in PBEsol. Its other charges were started only there, and on another site its levels may differ. Of the 24 sites that O has, only three were calculated.", "VASP then ran HSE06 on three of the defect's structures and on the perfect cell, with the atoms held. Those are the states that were stable in r²SCAN or might become so, and the hybrid hasn't tested any other charge. The valence-band top is the perfect cell's highest level, moved by r²SCAN's step from its k-point to the true top, and the gap of 4.8 eV is HSE06's by our DFT code.", "The study in r²SCAN has these doubts. An electron traps itself beside it by 0.85 eV, and in the perfect crystal by 0.76 eV, so the defect hardly binds it, and the energy and levels at a charge of 0 aren't counted. The hybrid ran only on its structures, so a level beside a charge of 0 isn't settled here either.", "As the Fermi level rises through the gap, the defect's charge seems to go from +1 to 0. (+1/0) isn't settled, and came out 3.94 eV above the valence-band top and 0.86 eV below the conduction-band bottom. No negative state was found to be stable in the gap (but no starting structure put a second electron into the first one's distortion).", "Counting from the valence-band top, the study from r²SCAN's energies, in the same gap, has (+1/0) at 3.95 eV. That study's energy at a charge of 0 isn't plain r²SCAN's, whose self-interaction tends to spread a carrier. The trapped electron's energy is taken from its orbital, as calculated in the same structure without that carrier. Not all of that study's levels are settled.", "At a charge of +1, it has 4 Sc at 2.12 to 2.40 Å, where O had 4 Sc at 2.06 to 2.18 Å. At a charge of 0, with one unpaired electron and 89% of the atoms' spin on one Nb, it has 4 Sc at 2.12 to 2.41 Å, where O had 4 Sc at 2.06 to 2.18 Å.", "With self-interaction taken out, the study in r²SCAN traps an electron 0.85 eV from the conduction-band bottom, at a charge of 0. Methods can differ by half an eV or more on such a carrier, even on one structure.", "At a charge of −1 the extra electrons spread widely from each of the search's usual starting structures that settled in PBEsol, whose conduction band lies too low. A DX centre isn't ruled out."], "on_the_method": {"known_error": "Twenty donors' levels were 0.13 eV from measured ones on average, but the eight deeper than 0.1 eV were 0.3 off and the worst 1.2."}}, "run_times": {"this_property": ["Our DFT code, r²SCAN single point (38 atoms, 3×3×3 k-mesh): 71 s on 4 vCPUs (AMD EPYC).", "Our DFT code, HSE06 single point with band energies (38 atoms, 12 k-points, bands at 3 k-points): 5.1 min on 16 vCPUs (Intel Xeon).", "Our DFT code, r²SCAN single point with band energies (38 atoms, 60 k-points, bands at 4 k-points): 29 s on 16 vCPUs (AMD EPYC).", "Our DFT code, r²SCAN DFPT Γ-point phonons, permittivity and Born charges with their ground state (38 atoms, 3×3×3 k-mesh, further k-points of its own for the field's response): 4.9 min on 16 vCPUs (AMD EPYC).", "pydefect, finite-size charge corrections, 20 runs: 2 to 4 s each on 4 vCPUs, summing to 51 s.", "Its runs, timed or not, include those on the perfect crystal, and the semilocal search for the defect's structures."]}}